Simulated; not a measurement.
{"formula": "Tc", "space_group": "P6_3/mmc", "property": "sound speeds, the Debye temperature, and rough estimates of the thermal conductivity", "method": {"name": "Christoffel's equation for sound, starting from the crystal as relaxed in r²SCAN+D3", "program": "dft", "run_in": "r²SCAN+D3", "by_quantity": ["Debye temperature, longitudinal speed of sound, transverse speed of sound: r²SCAN+D3, from the elastic constants"], "in_general": "The elastic constants, from strained cells in the ground state's own method, give the speeds and the Debye temperature. Cahill's model gives the conductivity of a glass, and Slack's formula a rough one for the crystal, with no scattering calculated and the anharmonicity guessed from Poisson's ratio. In our test on 51 measured crystals, with r²SCAN's elastic constants, Slack's was typically off by a factor of 2.6, either way. The ground state's own program gives the stresses. Our own scripts fit the elastic constants to them, and apply the published formulas."}, "structure": {"cell": {"a": 2.726, "c": 4.365}, "sites": [["Tc", "2c", "1/3", "2/3", 0.25]], "relaxed_in": "r²SCAN+D3", "starting_structure": "a measured one from the Crystallography Open Database"}, "values": {"longitudinal_sound_speed_of_a_polycrystal_in_km/s": 6.64, "shear_sound_speed_of_a_polycrystal_in_km/s": 3.44, "Debye_mean_of_the_sound_speeds_in_km/s": 3.84, "highest_sound_speed_in_any_direction_in_km/s": 7.16, "lowest_sound_speed_in_any_direction_in_km/s": 3.22, "acoustic_impedance_of_a_polycrystal_in_MRayl": 76.8, "Debye_temperature_from_the_elastic_constants_in_K": 474, "least_lattice_thermal_conductivity_at_300_K_by_Cahill's_model_in_W/(m_K)": 1.08, "lattice_thermal_conductivity_at_300_K_by_Slack's_formula_in_W/(m_K)": null}, "notes_on_the_results": {"notes": ["Sound, from the elastic constants by the DFT code's r²SCAN+D3: in a polycrystal 6.64 km/s lengthwise and 3.44 in shear, from a bulk modulus of 328 GPa, a shear modulus of 137 GPa and a density of 11.57 g/cm³. Its acoustic impedance is 76.8 MRayl.", "The three waves' speeds in km/s are 6.71, 3.35 and 3.22 along a; 7.16, 3.22 and 3.22 along c. Over all directions they range from 3.22 to 7.16.", "Debye temperature: 474 K, from a mean speed of 3.84 km/s, which is over the single crystal's directions and weights the slowest waves most.", "Cahill's model gives 1.08 W/(m K) at 300 K for the conductivity that its lattice would have as a glass, which is roughly the least that it could have.", "In r²SCAN+D3 it is a metal, whose electrons carry and scatter heat, so Slack's estimate is left out."]}, "run_times": {"this_calculation": ["r²SCAN+D3 relaxation in a fixed cell for the elastic constants, 4 runs (2 atoms, 17,100 k-points): from 5 s (1 step) to 98 s (10 steps) on 16 vCPUs (AMD EPYC), summing to 3.0 min."]}}